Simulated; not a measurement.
{"property": "core-level binding energies and their shifts (XPS)", "surface": "bare Mo(110)", "species": "C4F6 (hexafluorobutadiene), adsorbed whole. 2 of its C are each bonded to 1 Mo of the surface; 2 of its C are each bonded to 2 Mo of the surface; 3 of its F are each bonded to 1 Mo of the surface.", "structure_from": "r²SCAN+rVV10 in our DFT code relaxed it, after a search with a learned potential. It's the lowest structure found in which the adsorbate stays whole, but the search also met a lower product of a reaction. In that functional it lies at -3.27 eV from the clean slab and the free adsorbate.", "series": ["Core levels after adsorption of the fluorocarbons on bare Mo(110), changing the carbon frame", "Core levels after adsorption of C4F6 on the close-packed faces of bare metals, changing the metal", "Core levels after adsorption of C4F6 on the metals, nitrides and oxides that meet in selective deposition, changing the surface"], "slab": "The slab was cut from the bulk crystal, with 4 atomic layers. The lowest 2 are held at the bulk's places. Here its cell has 64 Mo, 6 F and 4 C in all, on 1.12 nm², which makes 0.89 of the added species per nm².", "definition": "A binding energy is the energy that takes one electron out of that atom's core shell, with the other electrons relaxed and the nuclei held, as in the main line of an X-ray photoelectron spectrum (XPS). It counts from the Fermi level. For a shift from a gas, the clean face's work function is added. A shift is this line less the other, so that a positive one is a higher binding energy. Its initial-state part is the change in the depth of the shell's Kohn–Sham level without a hole, and its final-state part is the rest, which is negative where the hole is better screened. Satellites, multiplets and vibrations are left out.", "method": "Plane-wave PAW DFT in VASP 6.6.1, in r²SCAN, RPBE and PBEsol, all on that one structure, with a cutoff of 450 eV, real-space projectors, Gaussian smearing of 0.15 eV, a Γ-centred 3×3 mesh, and the Coulomb kernel cut off across the vacuum. The PAW files are Mo_sv, F and C. Each energy is the difference of two self-consistent total energies, with and without the hole (ΔSCF). The hole is spherical and has no spin, and the rest of the core is frozen. The runs have no spin. The electron goes to the Fermi level. Our own classical correction, for a charge and its mirror image with the calculated dipole, takes out the repulsion of the hole's periodic images. Charges are Bader's, from critic2, and count the hole's own. They're only a rough guide to a shift, since a hole makes its atom's basin swell, and the border between two atoms of one element moves easily. So a species' gain of Bader electrons overstates what the hole draws from the slab, most of all where its atom is bonded to the surface. A bond here is a distance within about 0.4 Å of the sum of two covalent radii.", "scale": "The calculation gives only differences, so each functional is made to match one measured line of each element, which no shift depends on: F 1s at 694.31 eV in HF gas (as given by Beach, 1985); C 1s at 290.84 eV in CH4 gas (as given by Wang and Chong, 2025); Mo 3d5/2 at 227.9 eV from the Fermi level in molybdenum (as given by the X-Ray Data Booklet).", "known_errors": "Our lab check was on faces of metals, clean and with atoms or small molecules. r²SCAN missed 19 measured shifts of the substrate's own top atoms by 0.07 eV on average, or 20% of their mean size (RPBE by 0.06 eV and PBEsol by 0.06 eV), and by 0.1 at most, and had the right sign in 15 of the 15 of 0.2 eV or more. It missed 34 binding energies by 0.20 eV on average, or 0.05% (RPBE by 0.26 eV and PBEsol by 0.27 eV), and by 0.7 at most. In a change of those from one species or surface to another it missed by 0.29 eV, or 23% of the changes' mean size. That met our own marks. It had no case like this one, with such a species on this sort of substrate, so these values' errors may be larger. On the molecules by which we chose the PAW files, r²SCAN's shifts differed on average from those of all-electron PySCF, whose whole core relaxes, by 0.03 eV for F (3%; 8 molecules; 0.01 eV in the final-state part alone), 0.05 eV for C (1%; 10 molecules; 0.03 eV in the final-state part alone) and 0.17 eV for Mo (3%; 4 molecules; 0.04 eV in the final-state part alone). In tests on Al, Cu or Ru, a line moved by 0.02 eV on average and 0.07 at most with the holes twice as far apart, at the same coverage (6 holes, in PBEsol); by 0.01 eV on average and 0.02 at most with a finer k-mesh (6 holes, in PBEsol); by 0.04 eV on average and 0.14 at most with a cutoff of 600 eV and exact projectors (6 holes, in r²SCAN). At the top of a tall species the holes' distance moved one by 0.11 eV. No thicker slab of a metal was tested. No shift of a surface species from a free molecule was checked against measurements, and such a one also has the error of the face's vacuum level. The lines are for this coverage, and include the field of the species in the other cells. In three PBEsol tests outside metals, a quarter of the coverage moved a line by 0.14 to 0.37 eV, or 14 to 27% of the species' change to the vacuum level. A line also depends on its structure: bonds 0.02 Å shorter moved one molecule's Hf 4f by 0.22 eV.", "substrate": {"about": "Its own lines are of a hole in a supercell of 64 atoms of the bulk crystal, at the slab's calculated lattice. The scales' crystals have lattices of their own, so even a pure metal's line can differ a little from the one that sets its scale.", "binding_energy_eV": {"Mo 3d5/2": {"r²SCAN": 227.9, "RPBE": 227.9, "PBEsol": 227.9}}, "clean_face's_work_function_eV": {"r²SCAN": 4.63, "RPBE": 4.45, "PBEsol": 4.74}, "work_function_with_the_species_in_r²SCAN_eV": 5.09}, "lines": [{"line": "F 1s", "atom": "F1", "which_is": "F in C4F6, bonded to C, and to Mo of the surface", "atoms_like_it_with_itself": 1, "bond_lengths_ang": {"C": [1.54], "surface Mo": [2.28]}, "height_over_the_clean_face's_outermost_heavy_atom_ang": 2.2, "binding_energy_eV": {"r²SCAN": 684.81, "RPBE": 684.75, "PBEsol": 684.87}, "shifts": [{"from": "free C4F6's F bonded to C (the one at 693.71 eV in r²SCAN, 1.35 Å from its heavy neighbour)", "eV": {"r²SCAN": -4.27, "RPBE": -4.32, "PBEsol": -4.09}, "initial-state_part_in_r²SCAN_eV": -0.37, "final-state_part_in_r²SCAN_eV": -3.9}], "in_r²SCAN": {"bader_charge_without_and_with_the_hole_e": [-0.62, -0.01], "species'_gain_of_bader_electrons_with_the_hole": 0.69, "correction_for_the_hole's_images_already_included_eV": -0.01}}, {"line": "F 1s", "atom": "F2", "which_is": "F in C4F6, bonded to C, and to Mo of the surface", "atoms_like_it_with_itself": 2, "bond_lengths_ang": {"C": [1.45], "surface Mo": [2.34]}, "height_over_the_clean_face's_outermost_heavy_atom_ang": 2.3, "binding_energy_eV": {"r²SCAN": 685.87, "RPBE": 685.79, "PBEsol": 685.88}, "shifts": [{"from": "free C4F6's F bonded to C (the mean of 2 such atoms, at 694.78 eV in r²SCAN)", "eV": {"r²SCAN": -4.28, "RPBE": -4.33, "PBEsol": -4.13}, "initial-state_part_in_r²SCAN_eV": -0.75, "final-state_part_in_r²SCAN_eV": -3.53}], "in_r²SCAN": {"bader_charge_without_and_with_the_hole_e": [-0.65, 0.0], "species'_gain_of_bader_electrons_with_the_hole": 0.62, "range_of_the_like_atoms'_initial-state_shifts_from_this_one_eV": [0.0, 0.27], "correction_for_the_hole's_images_already_included_eV": -0.01}}, {"line": "C 1s", "atom": "C3", "which_is": "C in C4F6, bonded to 2 C and F, and to 2 Mo of the surface", "atoms_like_it_with_itself": 1, "bond_lengths_ang": {"C": [1.43, 1.52], "F": [1.54], "surface Mo": [2.31, 2.33]}, "height_over_the_clean_face's_outermost_heavy_atom_ang": 1.9, "binding_energy_eV": {"r²SCAN": 285.88, "RPBE": 285.85, "PBEsol": 286.01}, "shifts": [{"from": "free C4F6's C bonded to 2 C and F", "eV": {"r²SCAN": -3.65, "RPBE": -3.55, "PBEsol": -3.35}, "initial-state_part_in_r²SCAN_eV": -0.03, "final-state_part_in_r²SCAN_eV": -3.62}], "in_r²SCAN": {"bader_charge_without_and_with_the_hole_e": [0.01, -0.78], "species'_gain_of_bader_electrons_with_the_hole": 0.89, "correction_for_the_hole's_images_already_included_eV": 0.0}}, {"line": "C 1s", "atom": "C4", "which_is": "C in C4F6, bonded to 2 F and C, and to 2 Mo of the surface", "atoms_like_it_with_itself": 1, "bond_lengths_ang": {"F": [1.39, 1.45], "C": [1.43], "surface Mo": [2.16, 2.69]}, "height_over_the_clean_face's_outermost_heavy_atom_ang": 2.0, "binding_energy_eV": {"r²SCAN": 287.83, "RPBE": 287.72, "PBEsol": 287.86}, "shifts": [{"from": "free C4F6's C bonded to 2 F and C", "eV": {"r²SCAN": -3.63, "RPBE": -3.55, "PBEsol": -3.37}, "initial-state_part_in_r²SCAN_eV": -0.59, "final-state_part_in_r²SCAN_eV": -3.04}], "in_r²SCAN": {"bader_charge_without_and_with_the_hole_e": [0.62, -0.11], "species'_gain_of_bader_electrons_with_the_hole": 0.81, "correction_for_the_hole's_images_already_included_eV": 0.0}}, {"line": "C 1s", "atom": "C5", "which_is": "C in C4F6, bonded to 2 F and C, and to Mo of the surface", "atoms_like_it_with_itself": 1, "bond_lengths_ang": {"F": [1.36, 1.39], "C": [1.52], "surface Mo": [2.13]}, "height_over_the_clean_face's_outermost_heavy_atom_ang": 2.1, "binding_energy_eV": {"r²SCAN": 287.55, "RPBE": 287.45, "PBEsol": 287.59}, "shifts": [{"from": "free C4F6's C bonded to 2 F and C", "eV": {"r²SCAN": -3.92, "RPBE": -3.82, "PBEsol": -3.64}, "initial-state_part_in_r²SCAN_eV": -0.86, "final-state_part_in_r²SCAN_eV": -3.06}], "in_r²SCAN": {"bader_charge_without_and_with_the_hole_e": [0.94, 0.16], "species'_gain_of_bader_electrons_with_the_hole": 0.82, "correction_for_the_hole's_images_already_included_eV": -0.01}}, {"line": "C 1s", "atom": "C6", "which_is": "C in C4F6, bonded to F and 2 C, and to Mo of the surface", "atoms_like_it_with_itself": 1, "bond_lengths_ang": {"F": [1.36], "C": [1.43, 1.43], "surface Mo": [2.22]}, "height_over_the_clean_face's_outermost_heavy_atom_ang": 2.4, "binding_energy_eV": {"r²SCAN": 285.98, "RPBE": 285.94, "PBEsol": 286.09}, "shifts": [{"from": "free C4F6's C bonded to 2 C and F", "eV": {"r²SCAN": -3.55, "RPBE": -3.47, "PBEsol": -3.26}, "initial-state_part_in_r²SCAN_eV": -0.14, "final-state_part_in_r²SCAN_eV": -3.41}], "in_r²SCAN": {"bader_charge_without_and_with_the_hole_e": [0.53, -0.59], "species'_gain_of_bader_electrons_with_the_hole": 0.85, "correction_for_the_hole's_images_already_included_eV": -0.01}}, {"line": "F 1s", "atom": "F7", "which_is": "F in C4F6, bonded to C", "atoms_like_it_with_itself": 3, "bond_lengths_ang": {"C": [1.36]}, "height_over_the_clean_face's_outermost_heavy_atom_ang": 2.9, "binding_energy_eV": {"r²SCAN": 686.01, "RPBE": 685.98, "PBEsol": 686.02}, "shifts": [{"from": "free C4F6's F bonded to C (the mean of 3 such atoms, at 694.42 eV in r²SCAN, which lie from 693.71 to 694.79)", "eV": {"r²SCAN": -3.78, "RPBE": -3.79, "PBEsol": -3.65}, "initial-state_part_in_r²SCAN_eV": -1.13, "final-state_part_in_r²SCAN_eV": -2.65}], "in_r²SCAN": {"bader_charge_without_and_with_the_hole_e": [-0.67, 0.02], "species'_gain_of_bader_electrons_with_the_hole": 0.65, "range_of_the_like_atoms'_initial-state_shifts_from_this_one_eV": [-0.03, 0.06], "correction_for_the_hole's_images_already_included_eV": -0.04}}, {"line": "Mo 3d5/2", "atom": "Mo8", "which_is": "surface Mo bonded to 10 Mo, and to 3 C of the species", "atoms_like_it_with_itself": 1, "bond_lengths_ang": {"Mo": "2.73 to 3.20", "species C": [2.16, 2.22, 2.33]}, "height_over_the_clean_face's_outermost_heavy_atom_ang": 0.2, "binding_energy_eV": {"r²SCAN": 227.85, "RPBE": 227.84, "PBEsol": 227.83}, "shifts": [{"from": "the substrate's own line", "eV": {"r²SCAN": -0.05, "RPBE": -0.06, "PBEsol": -0.07}, "initial-state_part_in_r²SCAN_eV": -0.07, "final-state_part_in_r²SCAN_eV": 0.02}], "in_r²SCAN": {"bader_charge_without_and_with_the_hole_e": [0.4, -0.07], "correction_for_the_hole's_images_already_included_eV": 0.0}}, {"line": "Mo 3d5/2", "atom": "Mo9", "which_is": "surface Mo bonded to 10 Mo, and to F and C of the species", "atoms_like_it_with_itself": 1, "bond_lengths_ang": {"Mo": "2.66 to 3.17", "species F": [2.34], "species C": [2.69]}, "height_over_the_clean_face's_outermost_heavy_atom_ang": 0.0, "binding_energy_eV": {"r²SCAN": 227.83, "RPBE": 227.81, "PBEsol": 227.82}, "shifts": [{"from": "the substrate's own line", "eV": {"r²SCAN": -0.07, "RPBE": -0.09, "PBEsol": -0.08}, "initial-state_part_in_r²SCAN_eV": 0.1, "final-state_part_in_r²SCAN_eV": -0.17}], "in_r²SCAN": {"bader_charge_without_and_with_the_hole_e": [0.2, -0.23], "correction_for_the_hole's_images_already_included_eV": 0.0}}, {"line": "Mo 3d5/2", "atom": "Mo10", "which_is": "surface Mo bonded to 10 Mo, and to 2 C of the species", "atoms_like_it_with_itself": 1, "bond_lengths_ang": {"Mo": "2.66 to 3.18", "species C": [2.13, 2.31]}, "height_over_the_clean_face's_outermost_heavy_atom_ang": 0.0, "binding_energy_eV": {"r²SCAN": 227.56, "RPBE": 227.57, "PBEsol": 227.56}, "shifts": [{"from": "the substrate's own line", "eV": {"r²SCAN": -0.33, "RPBE": -0.33, "PBEsol": -0.34}, "initial-state_part_in_r²SCAN_eV": -0.33, "final-state_part_in_r²SCAN_eV": 0.0}], "in_r²SCAN": {"bader_charge_without_and_with_the_hole_e": [0.29, -0.18], "correction_for_the_hole's_images_already_included_eV": 0.0}}, {"line": "Mo 3d5/2", "atom": "Mo11", "which_is": "surface Mo bonded to 10 Mo, and to F of the species", "atoms_like_it_with_itself": 2, "bond_lengths_ang": {"Mo": "2.66 to 3.17", "species F": [2.5]}, "height_over_the_clean_face's_outermost_heavy_atom_ang": 0.0, "binding_energy_eV": {"r²SCAN": 227.78, "RPBE": 227.76, "PBEsol": 227.77}, "shifts": [{"from": "the substrate's own line", "eV": {"r²SCAN": -0.11, "RPBE": -0.13, "PBEsol": -0.12}, "initial-state_part_in_r²SCAN_eV": 0.05, "final-state_part_in_r²SCAN_eV": -0.16}], "in_r²SCAN": {"bader_charge_without_and_with_the_hole_e": [0.12, -0.3], "range_of_the_like_atoms'_initial-state_shifts_from_this_one_eV": [0.0, 0.13], "correction_for_the_hole's_images_already_included_eV": 0.0}}], "agreement_of_the_functionals": {"shifts_whose_sign_they_agree_on": 9, "shifts_whose_sign_they_disagree_on": 0, "other_shifts_within_0.1_eV_of_zero_in_one_or_more": 2, "their_mean_span": "0.16 eV, or 6% of the shifts' mean size"}, "clean_face's_top_atoms'_binding_energies_in_r²SCAN_eV": ["Mo bonded to 10 Mo, 0.0 Å deep: 227.71", "Mo bonded to 14 Mo, 2.1 Å deep: 228.03"], "structure": {"about": "In Å, with z along the outward normal. The atoms with lines are numbered, and the rest of the species and the slab's nearest atoms follow.", "cell_ang": [[10.891, 0.0, 0.0], [-3.63, 10.268, 0.0], [0.0, 0.0, 20.0]], "atoms": ["F1 0.00 0.00 0.00", "F2 -2.76 0.22 0.12", "C3 -0.28 -1.48 -0.32", "C4 -2.70 -1.18 -0.25", "C5 1.02 -2.24 -0.10", "C6 -1.55 -1.94 0.16", "F7 1.87 -1.60 0.74", "Mo8 -1.77 -1.93 -2.05", "Mo9 -2.74 0.69 -2.18", "Mo10 0.95 -1.95 -2.21", "Mo11 -4.54 -1.92 -2.17", "F -3.91 -1.66 0.23", "F -1.66 -2.85 1.16", "F 0.83 -3.49 0.45", "Mo 0.05 0.69 -2.17", "Mo -3.57 -0.64 -4.32", "Mo 0.01 -3.20 -4.36", "Mo -5.41 -3.19 -4.34", "Mo -1.78 1.94 -4.33", "Mo -3.59 3.22 -2.21", "Mo -7.21 -1.91 -2.21", "Mo 1.85 -0.60 -4.36", "Mo 1.86 -4.49 -2.19", "Mo -5.44 0.68 -2.23", "Mo -3.59 -4.49 -2.23", "Mo -0.88 -4.52 -2.24", "Mo -2.70 -3.19 -4.35", "Mo -0.86 -0.61 -4.36", "Mo -4.50 1.94 -4.34", "Mo 2.76 -3.19 -4.35", "Mo -6.31 -0.63 -4.34", "Mo -6.32 -4.48 -2.21", "Mo -0.86 3.22 -2.21", "Mo 2.76 0.66 -2.24"]}, "run_times": ["the ground state of a slab in VASP, in PBEsol and then RPBE and then r²SCAN (74 atoms): 3,000 s on 16 vCPUs (AMD EPYC).", "a core hole of a slab in VASP, in PBEsol and then RPBE and then r²SCAN, 11 runs (74 atoms): 1,832 to 4,062 s each on 16 vCPUs (AMD EPYC, Intel Xeon)."]}